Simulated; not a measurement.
{"material": "amorphous SiO₂/largely crystalline HfO₂ with an oxide layer of 50% P and 50% W", "family": "dipole layers between amorphous silica and largely crystalline hafnia", "design": {"dopant": "W", "codopant": "P", "share": 50}, "added_cations_1e14_per_cm2": {"P": 3.63, "W": 3.63}, "method": "Learned potentials made this structure. NEP89 quenched the two films, and PET-MAD relaxed them, and then, with every mass set to 25 u, melted the middle of the stack at 5000 K, held it at 3200 K for 4.5 ps, cooled it to 1400 K in 9 ps and then to 100 K, and relaxed it. r²SCAN at 500 eV (PAW, Γ point, dipole correction) then relaxed it for up to 12 steps, towards 0.12 eV/Å. Atoms tagged 0 stayed where the potentials put them, and those tagged 2 moved as one body. The undoped stacks' and crystalline oxides' values were calculated beforehand in the DFT code, with the same PAW files. A threshold shift is the vacuum step of a blank, which is the same stack with a layer of HfO₂, less this stack's. In trials with P alone, no chain of bonds joined the silica to the hafnia in 3 of 16 cells. The shift of such a cell is that of two separate faces with the oxide between them, and not of a bonded gate stack.", "check_against_measurements": "This method missed its check: for six elements, differences between mean shifts were 0.32 V off, where 0.25 was allowed and predicting no change gives 0.44. That supports a large change's direction, and not its size. The other quantities are unchecked. No measured shift was compared for P. No measured shift was compared for W.", "limits": "There is no silicon channel, gate metal or fixed charge, and the layer was put at the interface by hand. The potentials have no explicit long-range electrostatics. PET-MAD's energies favour large dipoles more than r²SCAN's do, so it probably exaggerates differences between layers. The slab's free faces can set its gap. The melt's height is fixed by an assumed volume for each oxide, which the added thickness mostly repeats.", "note": "This is one small glass. Its step scatters from glass to glass by 0.6 to 1.2 V, depending on the layer, so only the mean of many is a prediction. A state's shares are as the DFT code divides it among the atoms, and another division would give other shares.", "zero_of_the_shifts": "The blank only adds HfO₂ to HfO₂, which should shift nothing, yet its vacuum step lies 0.26 ± 0.05 V from that of the stack with no layer, for an unknown cause. So the zero of these shifts is unsure by about that much, and those from the blank were mostly more negative than the measured ones.", "threshold_shift_of_all_cells_V": {"mean": -0.335, "standard_error": 0.097, "cells": 124, "mean_from_the_stack_with_no_layer": -0.058}, "r2SCAN": {"vacuum_step_hafnia_less_silica_eV": -0.366, "slab_gap_eV": 3.274, "highest_filled_state_shares": {"Si": 0.0, "O": 0.96, "Hf": 0.04, "W": 0.0, "P": 0.0}, "lowest_empty_state_shares": {"Si": 0.01, "O": 0.41, "Hf": 0.02, "W": 0.55, "P": 0.01}, "threshold_shift_V": -1.716, "largest_force_left_eV_per_angstrom": 0.208, "dopants": {"P": {"effective_coordination_number": 3.91, "oxygen_bond_angstrom": 1.536, "share_of_its_oxygens_on_Si": 0.44, "share_of_its_oxygens_on_Hf": 0.31}, "W": {"effective_coordination_number": 4.16, "oxygen_bond_angstrom": 1.81, "share_of_its_oxygens_on_Si": 0.17, "share_of_its_oxygens_on_Hf": 0.44}}, "Si_O_Si_bridges": 42, "oxygens_on_one_Si": 11, "O_O_bonds": 0}, "structure_from_the_learned_potentials": {"cell_angstrom": [10.5, 10.5, 31.0], "elements": "Si Si Si O O Si O Si O O O O O Si O Si O Si O O O Si O O Si O O O O O Si Si Si O Si Si O Si O O O O Si O Si O O O O O Si Si O O O Si Si O O O Si O O Si O O O O O O O O Hf O O O Hf O O O O O O O O O O O Hf Hf O O O O Hf O Hf Hf Hf Hf Hf O O O O Hf O Hf O Hf Hf O O O O Hf O O Hf O Hf Hf Hf O O Hf Hf O Hf Hf O O O O Hf O O O O O O O O O O O O W O O P O W O O O O O W P O O O O O O W P O P O O O O", "tags": "100000100111101010100010000011111100110000011010001111111110111101101000122212212212222111111221112121211212122211211122211221112212212111221221111111111111111111111111111111", "positions_angstrom": [[5.54, 7.847, 13.039], [4.351, 6.326, 9.082], [2.448, 8.462, 8.233], [2.838, 4.144, 6.393], [7.627, 9.33, 5.535], [5.653, 1.527, 7.982], [5.171, 0.692, 9.268], [7.677, 0.293, 6.23], [6.146, 0.677, 6.663], [1.768, 2.95, 12.225], [8.294, 9.106, 13.54], [3.76, 6.256, 10.568], [4.466, 9.097, 13.251], [7.079, 5.138, 6.335], [7.861, 0.149, 11.625], [1.261, 4.443, 6.643], [2.331, 5.454, 12.732], [0.442, 7.311, 6.584], [3.525, 9.81, 11.047], [1.574, 8.473, 6.85], [0.241, 3.421, 5.842], [9.214, 2.897, 6.158], [8.909, 2.686, 11.929], [8.537, 1.519, 5.499], [8.112, 7.9, 6.165], [5.745, 7.101, 8.924], [7.882, 7.853, 7.786], [10.353, 6.924, 8.034], [10.259, 4.69, 12.4], [2.012, 10.161, 13.257], [10.225, 7.738, 9.872], [9.115, 1.148, 11.456], [8.061, 9.046, 11.944], [0.515, 6.341, 10.331], [7.291, 6.694, 8.775], [4.309, 4.074, 7.071], [0.002, 9.72, 14.622], [7.342, 8.996, 14.863], [3.362, 9.729, 8.581], [4.557, 2.524, 7.384], [8.149, 4.062, 5.774], [8.451, 0.153, 7.647], [8.473, 1.536, 8.516], [9.417, 8.644, 11.053], [3.702, 0.279, 9.773], [7.405, 5.312, 7.927], [1.119, 8.598, 9.382], [3.285, 7.091, 8.147], [7.002, 2.208, 8.586], [9.685, 7.836, 5.731], [3.531, 10.229, 12.602], [1.229, 4.294, 12.995], [8.622, 6.716, 9.76], [4.81, 6.412, 12.837], [0.997, 4.026, 14.573], [0.558, 2.816, 15.555], [3.241, 2.497, 11.676], [9.329, 1.215, 9.867], [3.9, 1.321, 12.626], [4.376, 4.826, 8.506], [3.786, 5.476, 11.986], [6.619, 8.243, 11.821], [4.126, 3.878, 11.704], [10.473, 5.35, 9.178], [0.984, 4.418, 8.262], [3.035, 1.727, 10.224], [4.795, 1.388, 17.959], [9.368, 2.627, 7.756], [8.429, 8.868, 16.046], [7.318, 6.586, 5.601], [1.026, 5.926, 6.005], [5.529, 4.662, 6.146], [1.392, 9.895, 21.454], [3.919, 6.372, 23.679], [6.406, 1.126, 25.438], [3.919, 9.872, 23.68], [6.578, 2.81, 21.327], [6.448, 6.372, 23.481], [1.201, 6.368, 23.502], [2.55, 1.093, 21.354], [6.405, 4.623, 25.435], [3.607, 1.118, 25.499], [5.278, 1.084, 21.786], [8.846, 8.12, 25.501], [1.161, 4.619, 25.458], [6.406, 8.129, 25.431], [9.175, 2.865, 23.686], [8.061, 6.504, 19.45], [6.592, 9.824, 21.362], [4.234, 7.994, 19.84], [5.69, 4.86, 18.133], [9.453, 1.153, 18.044], [0.097, 6.496, 20.006], [6.448, 9.879, 23.477], [2.458, 6.369, 25.082], [0.201, 7.094, 15.742], [1.574, 6.334, 21.339], [9.536, 4.775, 19.846], [10.293, 1.117, 23.981], [9.188, 0.964, 20.186], [7.699, 9.87, 25.066], [2.982, 6.362, 19.878], [1.202, 9.87, 23.5], [1.399, 9.551, 16.788], [5.395, 4.618, 21.851], [2.457, 2.868, 25.081], [7.874, 4.503, 21.121], [10.29, 4.617, 23.984], [5.343, 8.127, 21.809], [7.699, 6.37, 25.068], [2.458, 9.869, 25.082], [9.175, 9.868, 23.684], [0.127, 8.153, 21.881], [10.059, 2.837, 20.191], [6.45, 2.868, 23.478], [1.259, 2.848, 21.346], [2.657, 8.397, 21.158], [7.992, 9.772, 19.856], [7.698, 2.866, 25.067], [3.606, 8.119, 25.498], [5.037, 4.622, 23.962], [4.21, 4.741, 19.832], [6.832, 6.28, 21.478], [1.203, 2.863, 23.499], [3.921, 2.87, 23.682], [9.364, 8.206, 20.162], [4.025, 1.122, 19.937], [5.478, 6.367, 20.042], [5.036, 8.123, 23.96], [5.038, 1.122, 23.961], [0.062, 9.891, 19.97], [1.162, 8.121, 25.458], [8.845, 4.616, 25.499], [6.916, 1.972, 16.598], [10.291, 8.12, 23.984], [2.61, 4.39, 21.242], [0.032, 1.077, 21.892], [3.797, 10.064, 16.452], [1.162, 1.121, 25.458], [8.848, 1.116, 25.5], [7.783, 1.136, 21.646], [9.176, 6.369, 23.689], [3.605, 4.621, 25.496], [5.082, 9.891, 19.915], [5.763, 7.822, 18.064], [6.324, 7.797, 14.454], [0.928, 1.501, 14.586], [6.727, 6.322, 18.032], [2.669, 0.034, 18.717], [10.345, 0.605, 12.468], [0.659, 0.232, 13.755], [0.683, 4.421, 18.481], [5.23, 0.913, 16.305], [0.146, 4.687, 21.807], [7.513, 6.284, 16.518], [3.14, 8.225, 18.051], [2.092, 2.498, 19.328], [9.538, 2.8, 16.038], [8.318, 2.474, 17.601], [9.049, 4.213, 11.519], [4.461, 1.999, 15.263], [1.586, 2.749, 16.834], [9.621, 4.192, 10.02], [7.548, 2.188, 19.317], [8.532, 4.211, 18.104], [6.375, 10.245, 15.29], [10.251, 8.578, 16.404], [2.762, 9.586, 17.53], [9.881, 8.19, 18.077], [1.862, 3.528, 18.183], [4.99, 2.874, 20.042], [7.904, 8.003, 21.615], [3.173, 4.272, 18.066], [7.802, 4.931, 11.718]]}, "structure_after_r2SCAN": {"cell_angstrom": [10.5, 10.5, 31.0], "elements": "Si Si Si O O Si O Si O O O O O Si O Si O Si O O O Si O O Si O O O O O Si Si Si O Si Si O Si O O O O Si O Si O O O O O Si Si O O O Si Si O O O Si O O Si O O O O O O O O Hf O O O Hf O O O O O O O O O O O Hf Hf O O O O Hf O Hf Hf Hf Hf Hf O O O O Hf O Hf O Hf Hf O O O O Hf O O Hf O Hf Hf Hf O O Hf Hf O Hf Hf O O O O Hf O O O O O O O O O O O O W O O P O W O O O O O W P O O O O O O W P O P O O O O", "tags": "100000100111101010100010000011111100110000011010001111111110111101101000122212212212222111111221112121211212122211211122211221112212212111221221111111111111111111111111111111", "positions_angstrom": [[5.866, 7.614, 12.981], [4.351, 6.326, 9.082], [2.448, 8.462, 8.233], [2.838, 4.144, 6.393], [7.627, 9.33, 5.535], [5.653, 1.527, 7.982], [5.314, 0.576, 9.219], [7.677, 0.293, 6.23], [6.146, 0.677, 6.663], [1.983, 2.854, 12.135], [8.863, 8.477, 13.282], [3.84, 6.172, 10.584], [4.834, 8.896, 13.234], [7.079, 5.138, 6.335], [8.13, -0.076, 11.788], [1.261, 4.443, 6.643], [2.58, 5.335, 12.734], [0.442, 7.311, 6.584], [3.954, 9.6, 10.987], [1.574, 8.473, 6.85], [0.241, 3.421, 5.842], [9.214, 2.897, 6.158], [9.211, 2.434, 12.162], [8.537, 1.519, 5.499], [8.112, 7.9, 6.165], [5.745, 7.101, 8.924], [7.882, 7.853, 7.786], [10.353, 6.924, 8.034], [10.504, 4.502, 12.612], [2.298, 9.709, 13.015], [10.425, 7.6, 9.669], [9.326, 0.962, 11.494], [8.326, 8.791, 11.799], [0.574, 6.22, 10.294], [7.291, 6.694, 8.775], [4.309, 4.074, 7.071], [0.349, 9.626, 14.564], [7.965, 8.471, 14.656], [3.362, 9.729, 8.581], [4.557, 2.524, 7.384], [8.149, 4.062, 5.774], [8.451, 0.153, 7.647], [8.473, 1.536, 8.516], [9.454, 8.515, 10.637], [3.883, 0.145, 9.779], [7.405, 5.312, 7.927], [1.267, 8.53, 9.402], [3.285, 7.091, 8.147], [7.002, 2.208, 8.586], [9.685, 7.836, 5.731], [3.865, 9.982, 12.546], [1.536, 4.143, 13.039], [8.69, 6.318, 9.66], [5.098, 6.209, 12.748], [1.576, 3.759, 14.6], [1.275, 2.381, 15.38], [3.451, 2.336, 11.678], [9.283, 1.179, 9.895], [4.062, 1.113, 12.611], [4.376, 4.826, 8.506], [4.004, 5.322, 11.953], [6.858, 8.052, 11.705], [4.348, 3.719, 11.667], [10.344, 5.156, 9.319], [0.984, 4.418, 8.262], [3.198, 1.553, 10.25], [5.549, 0.839, 17.678], [9.368, 2.627, 7.756], [9.042, 8.285, 15.831], [7.318, 6.586, 5.601], [1.026, 5.926, 6.005], [5.529, 4.662, 6.146], [2.32, 9.227, 21.108], [4.897, 5.695, 23.342], [7.384, 0.449, 25.101], [4.897, 9.195, 23.343], [7.504, 2.154, 21.01], [7.426, 5.696, 23.144], [2.179, 5.691, 23.165], [3.471, 0.436, 21.047], [7.383, 3.947, 25.098], [4.584, 0.442, 25.162], [6.219, 0.394, 21.45], [9.824, 7.443, 25.164], [2.138, 3.942, 25.121], [7.384, 7.452, 25.094], [10.153, 2.188, 23.35], [8.94, 5.862, 19.12], [7.511, 9.153, 21.026], [5.125, 7.337, 19.41], [6.586, 4.164, 17.786], [10.21, 0.468, 17.715], [0.997, 5.848, 19.669], [7.426, 9.202, 23.14], [3.436, 5.693, 24.744], [0.893, 6.826, 15.204], [2.494, 5.691, 20.985], [10.434, 4.123, 19.543], [11.271, 0.44, 23.644], [10.097, 0.294, 19.88], [8.677, 9.194, 24.729], [3.878, 5.708, 19.487], [2.18, 9.194, 23.164], [2.164, 9.012, 16.485], [6.324, 3.978, 21.509], [3.435, 2.191, 24.744], [8.784, 3.85, 20.806], [11.268, 3.94, 23.647], [6.289, 7.438, 21.451], [8.676, 5.693, 24.731], [3.435, 9.193, 24.745], [10.153, 9.191, 23.348], [1.087, 7.479, 21.541], [10.946, 2.173, 19.859], [7.428, 2.192, 23.142], [2.172, 2.187, 21.009], [3.59, 7.74, 20.78], [8.891, 9.11, 19.53], [8.676, 2.19, 24.73], [4.584, 7.443, 25.161], [6.015, 3.945, 23.625], [5.116, 4.079, 19.488], [7.718, 5.646, 21.123], [2.181, 2.187, 23.162], [4.899, 2.194, 23.346], [10.267, 7.54, 19.844], [4.937, 0.451, 19.654], [6.369, 5.714, 19.665], [6.014, 7.446, 23.623], [6.016, 0.445, 23.624], [0.956, 9.22, 19.642], [2.14, 7.444, 25.122], [9.822, 3.94, 25.162], [7.67, 1.421, 16.346], [11.269, 7.443, 23.646], [3.517, 3.747, 20.89], [0.971, 0.409, 21.546], [4.538, 9.575, 16.117], [2.14, 0.444, 25.121], [9.826, 0.439, 25.163], [8.721, 0.465, 21.343], [10.154, 5.692, 23.352], [4.583, 3.944, 25.159], [5.998, 9.218, 19.559], [6.641, 7.123, 17.67], [6.77, 7.417, 14.304], [1.589, 1.235, 14.217], [7.624, 5.627, 17.682], [3.516, -0.635, 18.457], [10.685, 0.325, 12.291], [1.05, -0.039, 13.55], [1.567, 3.787, 18.173], [5.958, 0.439, 16.006], [1.076, 4.027, 21.461], [8.399, 5.608, 16.161], [3.99, 7.621, 17.62], [2.96, 1.842, 19.009], [10.261, 2.227, 15.823], [9.095, 1.838, 17.351], [9.288, 3.971, 11.779], [5.212, 1.582, 15.011], [2.394, 2.11, 16.537], [9.829, 3.921, 10.269], [8.373, 1.534, 19.069], [9.345, 3.568, 17.864], [7.114, 9.83, 14.962], [10.923, 8.171, 16.1], [3.551, 9.005, 17.198], [10.683, 7.55, 17.717], [2.738, 2.881, 17.881], [5.867, 2.218, 19.775], [8.85, 7.333, 21.302], [4.054, 3.599, 17.727], [8.043, 4.684, 11.985]]}, "run_times": ["melt and quench of 2 cells with the learned potential PET-MAD, 64 runs (174 atoms): 2,220 to 6,675 s each on 4 vCPUs (AMD EPYC, Intel Xeon).", "r²SCAN relaxation, 128 runs (174 atoms): 137 to 687 s each on 16 vCPUs (AMD EPYC, Intel Xeon).", "HSE06 single point, 4 runs (174 atoms): 412 to 804 s each on 16 vCPUs (AMD EPYC, Intel Xeon)."]}